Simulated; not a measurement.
{"formula": "Y6FeSi2S14", "space_group": "P3", "property": "surface energy and band edges", "of": {"face": "(1 0 -1 0)", "terminations": ["S, with S at 0.52 Å and Y at 0.99 Å beneath it as cut", "S, with S at 0.50 Å and Y at 0.97 Å beneath it as cut"]}, "method": {"name": "r²SCAN on a slab, with HSE06 for the band edges that are marked so", "program": "dft", "known_error": "Magnets with a gap are untested, and on ten faces of other crystals ionisation energies were on average 0.8 eV too low in r²SCAN and 0.4 eV off in HSE06, and up to 1.7 and 1.1 too low."}, "notes": ["The slab was started in the crystal's magnetic order, and no other was tried at the face.", "The moments are sizes, for each element's outermost atoms, however deep those lie. Each is within a sphere whose radius is about 0.4 of its atom's shortest bond, so a change in that bond at the face changes the value by that alone.", "The cut breaks 14.4 Y–S (2.79 to 3.02 Å) bonds per nm², for the two new faces together.", "The slab's two sides differ, so its energy and stress are their means, and any pair of numbers is in the order of the terminations.", "The slab's atoms weren't shaken in DFT, so any distortion that orders the orbitals at the face may have been missed. In our tests with a U on six faces whose ions have a choice of orbitals, shaking lowered two surface energies, by 12 and 23%.", "The slab is bare and stoichiometric. A learned potential (PET-OMat) chose its cut and starting positions, from which r²SCAN relaxed it, with its middle held. A reconstruction may have been missed.", "The remaining notes are on the crystal's structure and ground state.", "r²SCAN can choose the wrong magnetic order, or give one to a crystal that really has none."], "caution": "The crystal's structure or ground state is in some doubt; see the notes after the results.", "values": {"mean_surface_energy_J_per_m2": 0.67, "ionisation_energy_eV": [5.2, 5.38], "electron_affinity_eV": [4.21, 4.4], "ionisation_energy_hse06_eV": [6.28, 6.47], "electron_affinity_hse06_eV": [3.46, 3.65], "mean_tensile_surface_stress_averaged_over_directions_N_per_m": 1.1, "outer_atoms_move_out_from_slab_middle_A": [{"S": -0.05}, {"S": 0.01}], "moment_within_spheres_of_topmost_atoms_μB": [{"Fe": 3.4}, {"Fe": 3.34}], "their_moment_within_spheres_in_the_crystal_μB": [{"Fe": 3.41}, {"Fe": 3.41}]}, "structure": {"cell": {"a": 9.82, "c": 5.695}, "sites": [["Y", "3d", 0.1311, 0.358, 0], ["Y", "3d", 0.356, 0.2253, 0.4982], ["Fe", "1a", 0, 0, 0.7859], ["Si", "1b", "1/3", "2/3", 0.4159], ["Si", "1c", "2/3", "1/3", 0.9094], ["S", "1b", "1/3", "2/3", 0.7841], ["S", "1c", "2/3", "1/3", 0.278], ["S", "3d", 0.0927, 0.2463, 0.5449], ["S", "3d", 0.1057, 0.5832, 0.2678], ["S", "3d", 0.2478, 0.1568, 0.0244], ["S", "3d", 0.5233, 0.1057, 0.7617]], "relaxed_in": "r²SCAN", "starting_structure": "a calculated one from the Materials Project", "slab": {"atoms": 138, "thickness_A": 25.6, "surface_cell": {"a": 11.32, "b": 11.32, "gamma": 60.4}}}, "ground_state": {"method": "r²SCAN", "program": "dft", "energy_above_hull_meV_per_atom": 0, "magnetic_order": "antiferromagnetic", "kind_of_order_is_decided_in_this_method": false}, "notes_on_the_results": {"notes": ["Another cut of this face gives 0.71 J/m², as the mean of its two sides.", "The remaining notes are on the crystal's structure and ground state.", "The magnetic order is undecided, since the lowest states are too close to rank with confidence.", "A distortion to a lower symmetry strains the crystal by up to 0.4% and shifts atoms by up to 0.04 Å, which is averaged out in the structure that is given.", "Without a U, the gap in r²SCAN of a compound with moments on an open d shell can be several times too narrow."]}, "run_times": {"this_property": ["The learned potential PET-OMat, first guess at the structure, which DFT may not use (46 atoms): 9 s on 4 vCPUs (AMD EPYC).", "The learned potential PET-OMat, screening and relaxations of candidate slabs, 7 runs: from 14 s (at most 96 atoms) to 4.8 min (at most 200 atoms, 1 face) on 16 vCPUs, summing to 17 min.", "r²SCAN single point, 24 runs (spin-polarised): from 61 s (46 atoms, 40 k-points) to 27 min (138 atoms, 9 k-points, cell with vacuum) on 16 vCPUs, summing to 4.4 h.", "r²SCAN single point, 11 runs (spin-polarised, cell with vacuum): from 18 min (138 atoms, 24 k-points) to 64 min (276 atoms, 12 k-points) on 32 vCPUs (Intel Xeon), summing to 6.1 h.", "r²SCAN relaxation in a fixed cell, 4 runs (4 k-points, spin-polarised, cell with vacuum): from 4.6 min (92 atoms, 7 steps) to 12 min (138 atoms, 6 steps) on 16 vCPUs (Intel Xeon), summing to 29 min.", "r²SCAN single point with band energies, 4 runs (spin-polarised): from 78 s (46 atoms, 12 k-points, bands at 1 k-point) to 21 min (138 atoms, 9 k-points, bands at 14 k-points, cell with vacuum) on 16 vCPUs (Intel Xeon), summing to 42 min.", "HSE06 single point with band energies (46 atoms, 8 k-points, bands at 1 k-point, spin-polarised): 2.5 min on 32 vCPUs (Intel Xeon).", "HSE06 single point (92 atoms, 4 k-points, spin-polarised, cell with vacuum): 27 min on 16 vCPUs (Intel Xeon).", "HSE06 single point (92 atoms, 4 k-points, spin-polarised, cell with vacuum): 9.6 min on 32 vCPUs (Intel Xeon).", "Together these used 302 vCPU-hours.", "These runs were for 10 cuts of its faces together."]}}